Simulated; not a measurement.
{"formula": "Y2Ag3BiSe6", "space_group": "C2/m", "property": "refractive index and optical absorption", "method": {"name": "r²SCAN by independent particles, moved to HSE06's gap, without excitons, local fields, phonons or spin–orbit coupling", "program": "dft", "known_error": "In our tests on 54 crystals with direct gaps over 1.2 eV, it missed the refractive index measured below the gap by 3% on average, while Abbe numbers were about a quarter too high, and absorption near the edge was often only half the measured."}, "notes": ["If p, d or f levels of Bi form a band edge, spin–orbit coupling mixes them, which can brighten a weak or forbidden transition, though not one that parity forbids.", "The onsets share the error of HSE06's gap. In our tests on 56 compounds of Tl, Pb or Bi, HSE06 without spin–orbit coupling missed the measured gap by 0.5 eV on average, and was usually too wide.", "Coordinates of k are in the reciprocal axes of the conventional cell.", "The remaining notes are on the crystal's structure and ground state.", "r²SCAN puts Cu's and Ag's filled d levels too high, so such a compound's gap is typically 0.6 to 1.1 eV too narrow, and can close.", "With spin–orbit coupling a gap in r²SCAN is usually too narrow, so it needn't be nearer the real one than the gap without."], "caution": "Some of these results are doubtful; see the notes after them.", "structure": {"cell": {"a": 17.688, "b": 4.158, "c": 8.105, "beta": 100.75}, "sites": [["Ag", "2a", 0, 0, 0], ["Ag", "4i", 0.3316, 0, 0.6774], ["Y", "4i", 0.3326, 0, 0.1706], ["Bi", "2c", 0, 0, 0.5], ["Se", "4i", 0.1675, 0, 0.0758], ["Se", "4i", 0.1684, 0, 0.5835], ["Se", "4i", 0.4995, 0, 0.2427]], "relaxed_in": "r²SCAN", "starting_structure": "a calculated one from the Alexandria database"}, "values": {"refractive_index_at_long_wavelengths": 3.18, "electronic_permittivity": 10.1, "refractive_index_at_589_nm": 3.87, "refractive_index_at_589_nm_by_polarisation": {"at 15° from a": 3.67, "at 26° from c": 3.91, "along b": 4.01}, "birefringence_at_long_wavelengths": 0.161, "birefringence_at_589_nm": 0.337, "abbe_number": null, "onset_of_direct_absorption_at_1_per_μm_eV": 2.2, "onset_above_band_gap_eV": 0.63, "onset_of_direct_absorption_at_10_per_μm_eV": 2.46, "direct_absorption_at_589_nm_per_μm": 0.48, "efficiency_of_an_ideal_solar_cell_0.5_μm_thick_by_direct_absorption_percent": 13.8}, "ground_state": {"method": "r²SCAN", "program": "dft", "energy_above_hull_meV_per_atom": 30, "magnetic_order": "none"}, "notes_on_the_results": {"notes": ["Every transition is moved up by 0.37 eV, which makes the least direct gap 1.89 eV, as in HSE06. The band gap in HSE06 is 1.58 eV, and without phonons nothing is absorbed between the two.", "The transition across r²SCAN's least direct gap, at a point near k = (0.83, 0, −0.54), is weak: its Kane energy 2|p|²/m is 0.05 eV, as a mean over polarisations. The first transition at that point whose mean Kane energy is 1 eV or more lies 0.96 eV higher.", "Direct absorption that is under 1 per μm, but can still matter in a thick piece, begins at the least direct gap of 1.89 eV.", "The polarisations' onsets lie close together: their spread, from where one reaches 1 per μm to where all do, is 0.02 eV.", "Up to 9 eV, the mean ε₂, smoothed by 0.1 eV, has a peak of 20 at 3.2 eV.", "Light of 589 nm lies above the direct gap, so the index there is the real part of a complex one, which we haven't tested and which can change fast with the wavelength. The mean index rises by 0.9369 from 656 to 486 nm, for an Abbe number of 3.1, which doesn't count, since the crystal absorbs at or near those wavelengths.", "Sunlight (AM1.5G) offers 26.3 mA/cm² above the band gap of 1.58 eV, of which a film 500 nm thick on a mirror, with no reflection at its front, absorbs 11.9 by direct transitions. With only the radiative loss of a perfect absorber with that gap, a film's efficiency would be 13.8%. With so indirect a gap a real film also absorbs with a phonon's help, as silicon does, and could be far more efficient.", "Spin–orbit coupling, which is left out, narrows the least direct gap by 0.36 eV, and may move the onsets by as much. The absorption at 589 nm could then be much stronger. A solar cell's efficiency could be far from this one."]}, "run_times": {"this_property": ["HSE06 single point with band energies (12 atoms, 64 k-points, bands at 7 k-points): 42 s on 16 vCPUs (AMD EPYC).", "r²SCAN single point with independent-particle optics (12 atoms, 60 k-points, 30-point k-mesh for the optics, 159 bands, k·p interpolation between the k-points): 90 s on 4 vCPUs (AMD EPYC).", "r²SCAN single point with independent-particle optics (12 atoms, 60 k-points, 1 k-point for the optics, 32 empty bands): 23 s on 4 vCPUs (AMD EPYC).", "Together these used 19 vCPU-minutes."]}}